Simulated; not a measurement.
{"formula": "Cs2LiGaP2", "space_group": "Ibam", "property": "one free layer's structure and bands, and the energy to peel it off the crystal", "method": {"name": "r²SCAN+rVV10, with HSE06 for the gap that is marked so", "program": "dft", "known_error": "In our tests its exfoliation energies lay within the wide scatter of measurements for three crystals and 35% under the one measurement for a fourth, the gaps of 11 monolayers were on average a fifth narrower than tunnelling spectra give on a substrate (which itself narrows them), and the ionisation energies of three dichalcogenides were within 0.15 eV of the usual values on a substrate, so that with the narrow gaps their affinities came out 0.4 to 0.6 eV too large, while wide-gap BN's ionisation energy was 1.5 eV too small. Those tests were all without HSE06."}, "notes": ["The layer's values leave out spin–orbit coupling.", "The layer was relaxed with about 14 Å of vacuum between its images, keeping its symmetry, and wasn't tested for distortions or unstable vibrations. Its cell is converged to about 0.3% by its stress, with any steps made between relaxations in fixed cells.", "The space group and the ground state are the bulk crystal's, as are the sizes of the errors in the later notes, though their warnings about the method hold for the layer too.", "The remaining notes are on the crystal's structure and ground state.", "The gap in r²SCAN+rVV10 is typically 20 to 30% too narrow, by our tests."], "caution": "Some of these results are doubtful; see the notes after them.", "values": {"exfoliation_energy_meV_per_Å2": 19.7, "exfoliation_energy_meV_per_atom": 64, "layer_band_gap_eV": 0.38, "layer_gap_is_direct": true, "layer_valence_top_at": "Γ", "layer_conduction_bottom_at": "Γ", "layer_band_gap_hse06_eV": 0.61, "layer_ionisation_energy_eV": 1.32, "layer_electron_affinity_eV": 0.94, "layer_magnetic_order": "none", "layer_thickness_between_outermost_nuclei_Å": 5.82, "layer_strain_when_freed_percent": {"least": -1.6, "greatest": -1.0}, "layer_spacing_in_the_crystal_Å": 8.17, "shortest_contact_between_layers_Å": 4.01}, "structure": {"free_layer": {"layer_group_in_its_standard_setting": "pmaa", "cell": {"a": 6.175, "b": 6.189, "gamma": 90.0}, "columns": ["element", "x", "y", "height_Å"], "atoms": [["Cs", 0.0, 0.2656, -2.909], ["Cs", 0.5, 0.7343, -2.909], ["Cs", 0.0, 0.7343, 2.909], ["Cs", 0.5, 0.2656, 2.909], ["Li", 0.25, 0.5, 0.0], ["Li", 0.75, 0.5, 0.0], ["Ga", 0.25, 0.0, 0.0], ["Ga", 0.75, 0.0, 0.0], ["P", 0.0, 0.7779, -1.281], ["P", 0.5, 0.2221, -1.281], ["P", 0.0, 0.2221, 1.281], ["P", 0.5, 0.7779, 1.281]], "relaxed_in": "r²SCAN+rVV10"}, "bulk_crystal": {"cell": {"a": 6.286, "b": 16.334, "c": 6.238}, "sites": [["Cs", "8j", 0.2289, 0.1733, 0], ["Li", "4a", 0, 0, 0.25], ["Ga", "4b", 0.5, 0, 0.25], ["P", "8j", 0.2194, 0.4222, 0]], "relaxed_in": "r²SCAN+rVV10", "starting_structure": "a calculated one, made by putting other elements into a structure from the Materials Project or the Crystallography Open Database and relaxing it with the learned potential PET-OMat"}}, "ground_state": {"method": "r²SCAN+rVV10", "program": "dft", "energy_above_hull_meV_per_atom": 0, "magnetic_order": "none"}, "notes_on_the_results": {"notes": ["Those differ slightly, which adds to the error of any difference between the runs, and can by itself fail a check.", "The free layer's ionisation energy lies outside the usual range, so it may be wrong.", "Where the edges lie is less sure than the gap, since other valleys may come close.", "In HSE06, by the DFT code, at the same positions and without spin–orbit coupling, the layer's gap is 0.61 eV, direct or nearly so. The crystal's gap in HSE06 is 2.05 eV.", "The lowest empty level lies so near the vacuum's that it may be a diffuse state, which spreads out from the layer's faces. Its depth, and so the gap and the affinity, can depend much on the functional.", "The shortest contact between the crystal's layers is Cs–Cs, which may be partly a chemical bond, unlike those in the van der Waals crystals of our tests."]}, "run_times": {"this_property": ["r²SCAN+rVV10 single point, 6 runs (12 atoms): from 11 s to 18 s (both of those: 4×4×4 k-mesh) on 4 vCPUs, summing to 88 s.", "r²SCAN+rVV10 relaxation in a fixed cell, 3 runs (12 atoms, 16 k-points, cell with vacuum): from 9 s to 11 s (both of those: 4 steps) on 16 vCPUs (AMD EPYC), summing to 31 s.", "r²SCAN+rVV10 relaxation in a fixed cell (12 atoms, 16 k-points, cell with vacuum, 4 steps): 37 s on 16 vCPUs (AMD EPYC).", "r²SCAN+rVV10 single point (12 atoms, 25 k-points, cell with vacuum): 50 s on 4 vCPUs (AMD EPYC).", "r²SCAN+rVV10 single point with band energies (12 atoms, 25 k-points, bands at 41 k-points, cell with vacuum): 25 s on 16 vCPUs (AMD EPYC).", "r²SCAN+rVV10 single point with band energies (12 atoms, 25 k-points, bands at 10 k-points, cell with vacuum): 52 s on 4 vCPUs (Intel Xeon).", "HSE06 single point with band energies (12 atoms, 18 k-points, bands at 2 k-points): 21 s on 32 vCPUs (Intel Xeon).", "HSE06 single point with band energies (12 atoms, 32 k-points, bands at 3 k-points): 16 s on 16 vCPUs (AMD EPYC).", "Together these used 53 vCPU-minutes."]}}